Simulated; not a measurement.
{"material": "A free film of monoclinic (P2₁/c) HfO2 with (011) faces, 8 layers of cations thick, in a 1×2 cell, at its crystal's own lattice, bare", "series": ["A free film of monoclinic (P2₁/c) HfO2 with (011) faces, 8 layers of cations thick, at its crystal's own lattice, bare. What changes is the cell, in which a larger one allows more reconstructions.", "A free film of a compound in the phase monoclinic (P2₁/c) with (011) faces, 8 layers of cations thick, in a 1×2 cell, at its crystal's own lattice, bare. What changes is the compound."], "method": "Plane-wave PAW DFT in VASP 6.6.1, with static nuclei and a 600 eV cutoff, on a neutral periodic film of Hf32O64 with 14 Å of vacuum and a dipole correction. It was cut from the crystal's r²SCAN+rVV10 structure (indexed on a cell of 5.087, 5.183 and 5.249 Å at 90.0°, 99.3° and 90.0°), with a face of 5.087 × 14.753 Å at 83.4°. Energies are on a 2×1 k-mesh that is shifted off Γ. Levels are on a 2×1 one with Γ, which can miss a band's edge, and so are HSE06's energies, as differences from r²SCAN+rVV10's. One-shot HSE06 is HSE06's energy and levels on r²SCAN+rVV10's orbitals, without self-consistency. There is no vibrational energy, substrate or electrode. The learned potential PET-MAD, with an electrostatic term of ours, relaxed 633 arrangements of a face on 2 cuts of the crystal, with the inside held, and then 29 whole films. With its steps, r²SCAN+rVV10 relaxed 1 structure. No larger cell was searched, and no other phase unless the film fell into it. Every atom was free, with no symmetry. The other functionals' values are single points on that structure and on its crystal's. By our own marks, a film keeps its phase if at most a twentieth of its middle layers' bonds break, as few are new, and as vectors they lie within 0.42 Å of the crystal's on average. A bond that moves by over 1.2 Å counts as broken.", "known_errors": ["r²SCAN+rVV10's bare surface energies, as means over Wulff shapes, against 17 measured on oxides, nearly all by calorimetry on powders: 28% off on average (our mark is 25%), and 7 are too large in size; the changes between them are 79% off (mark 50%), and 37 of 49 go the right way. This missed our marks. The measurements disagree too: monoclinic ZrO2 has 3.45 J/m² by its heat of solution (Radha et al., 2009), and 1.93 by that of adsorbing water (Drazin and Castro, 2015).", "r²SCAN+rVV10's shifts of the outer atoms, against 18 from diffraction on TiO2, Al2O3, MgO and ZnO: 64% off on average (our mark is 40%), and 12 are too large in size; 16 of 18 have the right sign. This missed our marks.", "The crystals' ionisation energies in HSE06, one-shot or self-consistent, against 9 from photoemission on oxides and GaN: 7% off on average (our mark is 10%), and 3 are too large in size; the changes between them are 71% off (mark 50%), and 24 of 27 go the right way. This missed our marks.", "A search with twice the effort, from another seed, found a lower form, by over 0.02 J/m², in 0 of 40 bare films that keep their phase. The largest gain was 0.00 J/m², or 0% of their mean surface energy.", "The records give the forms so found, but a film with no such start may have missed as much.", "In PBEsol, Quantum ESPRESSO's energies for each area differ from VASP's by 1.1% on average, in 82 of our bare films.", "On average over the 348 of our bare HfO2 films that had both, one-shot HSE06 differs from self-consistent HSE06 by 0.3% in the energy for each area, +0.05 eV (+0.6%) in the ionisation energy and +0.13 eV (+2.5%) in the gap.", "Another code, our DFT code, with its own PAW files, puts the polar, antipolar and tetragonal crystals' r²SCAN+rVV10 energies over the monoclinic's within 2.1 meV per cation of VASP's, and within 3.5%."], "thickness_at_the_crystal's_density_nm": 1.47, "r²SCAN+rVV10_phase": "Of the 156 bonds that its middle has as cut, it has broken 0, and it has made 0 new. As vectors they lie 0.06 Å from the crystal's. The coordination there is 6.8. So it keeps its phase.", "energies": {"about": "The film's energy over that of its crystal, for the area of its two faces, so it's their mean.", "surface_energy_J_per_m2": {"r²SCAN+rVV10": 1.984, "r²SCAN": 1.752, "PBEsol": 1.634, "LDA": 1.833, "one-shot HSE06": 1.614, "spread_as_percent_of_the_main_value": 19}, "the_compound's_usual_phase": "monoclinic (P2₁/c)", "the_film's_energy_over_that_phase's_crystal_meV_per_cation": {"r²SCAN+rVV10": 576.8, "r²SCAN": 509.4, "PBEsol": 475.2, "LDA": 532.9, "one-shot HSE06": 469.4}}, "r²SCAN+rVV10_stress": {"about": "The film's stress beyond its crystal's, as the mean of its two faces. It's positive where a face would shrink, and x is along the cell's first axis.", "surface_stress_N_per_m": {"xx": -1.66, "yy": 2.1, "xy": 0.31}}, "levels_eV": {"the_top's_vacuum_over_the_bottom's": {"r²SCAN+rVV10": 0.0, "r²SCAN": 0.0, "PBEsol": 0.0, "LDA": 0.0}, "about_the_edges": "Against the vacuum beside each face. The film's own edges are its last filled and first empty levels, wherever in the film they lie. The crystal's edges are those of the bulk, placed by the mean potential at the middle layers' cations, so they leave out surface states and confinement.", "the_film's_own_edges": {"r²SCAN+rVV10": {"top": {"ionisation_energy": 6.35, "electron_affinity": 1.85}, "bottom": {"ionisation_energy": 6.35, "electron_affinity": 1.85}, "gap": 4.5}, "one-shot HSE06": {"top": {"ionisation_energy": 7.11, "electron_affinity": 1.61}, "bottom": {"ionisation_energy": 7.1, "electron_affinity": 1.6}, "gap": 5.5}}, "the_crystal's_edges": {"r²SCAN+rVV10": {"top": {"ionisation_energy": 6.37, "electron_affinity": 1.81}, "bottom": {"ionisation_energy": 6.36, "electron_affinity": 1.81}, "gap": 4.56}, "one-shot HSE06": {"top": {"ionisation_energy": 7.1, "electron_affinity": 1.35}, "bottom": {"ionisation_energy": 7.1, "electron_affinity": 1.35}, "gap": 5.75}}}, "r²SCAN+rVV10_structure": {"about": "Coordinations are Hoppe's effective ones, with their weighted bond lengths. An anion's charge is Bader's, with its hydrogens'. A face's anions are those down to 1.2 Å under its outer layer of cations.", "space_group_within_0.05_A": "P-1", "its_cut_leaves_two_like_faces": true, "the_crystal": {"coordination": 6.8, "bond_A": 2.125, "bader_charge_e": 2.65, "anions": ["8 O on 3 cations at 2.08 Å, -1.30 e", "8 O on 4 cations at 2.19 Å, -1.35 e"]}, "layers_of_cations_from_the_top": {"coordination": [5.3, 6.4, 6.8, 6.8, 6.8, 6.8, 6.4, 5.3], "bond_A": [2.062, 2.12, 2.123, 2.127, 2.127, 2.123, 2.12, 2.062], "bader_charge_e": [2.58, 2.64, 2.65, 2.65, 2.65, 2.65, 2.64, 2.58]}, "spacings_between_them_A": [1.254, 2.273, 1.472, 2.177, 1.472, 2.273, 1.253], "their_changes_from_the_crystal's_percent": [-17.7, 6.2, -3.4, 1.7, -3.4, 6.2, -17.7], "each_face's_anions_and_any_foreign_ones_inside": {"top": ["2 O on 2 cations at 1.97 Å, -1.22 e", "8 O on 3 cations at 2.11 Å, -1.32 e"], "bottom": ["2 O on 2 cations at 1.97 Å, -1.22 e", "8 O on 3 cations at 2.11 Å, -1.32 e"]}, "cell_A": [[5.087, 0.0, 0.0], [1.697, 14.655, 0.0], [0.0, 0.0, 27.4]], "fractional_positions": {"O": "0.2490 0.2458 0.7438; 0.2490 0.7458 0.7438; 0.8253 0.0627 0.7384; 0.8253 0.5627 0.7384; 0.7418 0.3237 0.7329; 0.7418 0.8237 0.7329; 0.2366 0.4265 0.7065; 0.2366 0.9265 0.7065; 0.3967 0.0825 0.6972; 0.3967 0.5825 0.6972; 0.9092 0.1831 0.6677; 0.9092 0.6831 0.6676; 0.7971 0.9408 0.6620; 0.7971 0.4408 0.6620; 0.4354 0.7531 0.6570; 0.4354 0.2531 0.6570; 0.3102 0.9973 0.6104; 0.3102 0.4973 0.6104; 0.9454 0.3123 0.6043; 0.9454 0.8123 0.6043; 0.8396 0.0705 0.5991; 0.8396 0.5705 0.5991; 0.3401 0.6705 0.5682; 0.3401 0.1705 0.5682; 0.4918 0.8306 0.5649; 0.4918 0.3306 0.5649; 0.9888 0.9319 0.5341; 0.9888 0.4319 0.5341; 0.8849 0.6901 0.5297; 0.8848 0.1901 0.5297; 0.5161 0.0027 0.5236; 0.5161 0.5027 0.5236; 0.3971 0.7487 0.4764; 0.3971 0.2487 0.4764; 0.0282 0.0613 0.4703; 0.0282 0.5613 0.4703; 0.9244 0.8194 0.4659; 0.9244 0.3194 0.4659; 0.4213 0.9207 0.4351; 0.4213 0.4207 0.4351; 0.5731 0.5809 0.4318; 0.5731 0.0809 0.4318; 0.0736 0.1809 0.4009; 0.0736 0.6809 0.4009; 0.9678 0.9390 0.3957; 0.9678 0.4390 0.3957; 0.6029 0.2541 0.3896; 0.6029 0.7541 0.3896; 0.4778 0.9983 0.3430; 0.4778 0.4983 0.3430; 0.1160 0.8105 0.3380; 0.1160 0.3105 0.3380; 0.0040 0.0682 0.3323; 0.0040 0.5682 0.3323; 0.5164 0.1688 0.3028; 0.5164 0.6688 0.3028; 0.6766 0.8248 0.2935; 0.6766 0.3248 0.2935; 0.1715 0.9276 0.2672; 0.1715 0.4276 0.2672; 0.0878 0.6886 0.2616; 0.0878 0.1886 0.2616; 0.6642 0.0055 0.2562; 0.6642 0.5055 0.2562", "Hf": "0.5998 0.9593 0.7234; 0.5998 0.4593 0.7234; 0.5926 0.6926 0.7209; 0.5926 0.1926 0.7209; 0.0774 0.3088 0.6851; 0.0774 0.8088 0.6851; 0.0669 0.0459 0.6677; 0.0669 0.5459 0.6677; 0.6761 0.2102 0.5996; 0.6761 0.7102 0.5996; 0.6767 0.9379 0.5874; 0.6767 0.4379 0.5874; 0.1528 0.0630 0.5450; 0.1528 0.5630 0.5450; 0.1559 0.7923 0.5345; 0.1559 0.2923 0.5345; 0.7572 0.9590 0.4655; 0.7572 0.4590 0.4655; 0.7603 0.6883 0.4550; 0.7603 0.1883 0.4550; 0.2365 0.8135 0.4126; 0.2365 0.3135 0.4126; 0.2371 0.5411 0.4004; 0.2371 0.0411 0.4004; 0.8463 0.7053 0.3323; 0.8463 0.2053 0.3323; 0.8358 0.9425 0.3149; 0.8358 0.4425 0.3149; 0.3206 0.5587 0.2791; 0.3206 0.0587 0.2791; 0.3133 0.7920 0.2766; 0.3133 0.2920 0.2766"}}, "run_times": ["a crystal's r²SCAN+rVV10 relaxation in VASP, with steps from PET-MAD (12 atoms): 473 s on 16 vCPUs (AMD EPYC).", "a search of the faces with the learned potential PET-MAD, 6 runs (48 to 96 atoms): 98 to 386 s each on 16 vCPUs (AMD EPYC, Intel Xeon).", "a film's r²SCAN+rVV10 relaxation in VASP, with steps from PET-MAD (48 atoms): 456 s on 16 vCPUs (AMD EPYC).", "a film's r²SCAN+rVV10 relaxation in VASP, with steps from PET-MAD (96 atoms): 1,509 s on 32 vCPUs (AMD EPYC).", "relaxations with the learned potential PET-MAD, 4 runs (48 to 96 atoms): 20 to 37 s each on 8 vCPUs (AMD EPYC).", "a film's single points in VASP, in r²SCAN+rVV10, r²SCAN, PBEsol and the LDA, with Bader's charges by critic2 (96 atoms): 2,695 s on 32 vCPUs (AMD EPYC).", "a film's one-shot HSE06 single point in VASP, after one in r²SCAN+rVV10 (96 atoms): 1,079 s on 32 vCPUs (AMD EPYC).", "a crystal's single points in VASP, in r²SCAN+rVV10, r²SCAN, PBEsol and the LDA, with Bader's charges by critic2, 2 runs (12 to 24 atoms): 176 to 344 s each on 16 vCPUs (AMD EPYC).", "a crystal's one-shot HSE06 single point in VASP, after one in r²SCAN+rVV10 (24 atoms): 243 s on 16 vCPUs (AMD EPYC).", "a crystal's one-shot HSE06 single point in VASP, after one in r²SCAN+rVV10 (12 atoms): 135 s on 8 vCPUs (AMD EPYC)."]}